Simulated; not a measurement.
{"formula": "Rh5Pt", "space_group": "Amm2", "property": "plasma frequency and Fermi velocity", "method": {"name": "r²SCAN", "program": "The DFT code and BoltzTraP2 26.3.1", "known_error": "In our tests on 28 metals, its plasma frequencies missed the measured ones by 13% in the median and were mostly too high, most of all in the magnets Fe and FeSn, at 1.7 and 2.6 times the measured."}, "notes": ["BoltzTraP2 interpolated the bands from 2810 irreducible k-points. The sums over the Fermi surface are at 300 K, without spin–orbit coupling. The plasma frequency is Drude's, unscreened. All electrons are taken to have one mean free path λ, which isn't calculated. Correlations that make electrons heavier are left out.", "These are the figures of the magnetic order that is given, and can change much with that order.", "The remaining notes are on the crystal's structure and ground state.", "The magnetic orders were compared without spin–orbit coupling, which is strong on Rh, and can change which is lowest."], "caution": "The crystal's structure or ground state is in some doubt; see the notes after the results.", "values": {"plasma_frequency_eV": 6.8, "rms_fermi_velocity_1e5_m_per_s": 3.87, "resistivity_times_mean_free_path_1e-16_ohm_m2": 4.56, "lowest_plasma_frequency_eV": 6.23, "highest_plasma_frequency_eV": 7.15, "resistivity_times_mean_free_path_along_best_axis_1e-16_ohm_m2": 3.85, "resistivity_times_mean_free_path_along_worst_axis_1e-16_ohm_m2": 5.81, "spin_polarisation_of_current_percent": -6}, "structure": {"cell": {"a": 4.418, "b": 2.706, "c": 14.094}, "sites": [["Rh", "2a", 0, 0, 0], ["Rh", "2a", 0, 0, 0.3304], ["Rh", "2a", 0, 0, 0.665], ["Rh", "2b", 0.5, 0, 0.1113], ["Rh", "2b", 0.5, 0, 0.7734], ["Pt", "2b", 0.5, 0, 0.4419]], "relaxed_in": "r²SCAN", "starting_structure": "a calculated one from the Alexandria database"}, "ground_state": {"method": "r²SCAN", "program": "dft", "energy_above_hull_meV_per_atom": 67, "magnetic_order": "ferromagnetic", "kind_of_order_is_decided_in_this_method": false}, "notes_on_the_results": {"notes": ["The plasma frequency is 7.15 eV along a, 6.98 along b and 6.23 along c, with a root mean square of 6.80.", "The resistivity times λ is 3.85 × 10⁻¹⁶ Ω m² along a, 4.42 along b and 5.81 along c, with a harmonic mean of 4.56.", "The mean plasma frequency is 4.65 eV for the majority spin and 4.96 eV for the minority spin, which add in squares. In these sums the two spins have 0.96 and 0.70 states per eV and atom, with root-mean-square velocities of 3.49 and 4.34 × 10⁵ m/s. With one relaxation time, the current's spin polarisation is 6%, in favour of the minority spin.", "The remaining notes are on the crystal's structure and ground state.", "The crystal lies 67 meV per atom above another structure of this formula, one from Alexandria in space group Cmmm.", "The magnetic order is undecided, since the lowest states are too close to rank with confidence. DFT often gives a metal weak moments that the real one lacks, so this one's may not be real."]}, "run_times": {"this_property": ["r²SCAN single point with band energies, 12 runs (6 atoms, 1,080 k-points, spin-polarised): from 22 s (bands at 170 k-points) to 79 s (bands at 562 k-points) on 16 vCPUs (Intel Xeon), summing to 8.3 min.", "BoltzTraP2, band interpolation and Boltzmann transport, 4 runs (6 atoms, 25 bands): from 15 s (170 irreducible k-points) to 78 s (2,810 irreducible k-points) on 4 vCPUs (Intel Xeon), summing to 2.4 min.", "Together these used 2.4 vCPU-hours."]}}